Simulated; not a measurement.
{"material": "amorphous Si₇₁La₁₈B₁₁ oxynitride with 27% N", "nominal_atomic_percent": {"B": 4.18, "La": 6.83, "N": 16.75, "O": 45.29, "Si": 26.95}, "how_its_cells_were_made": "The learned potential PET-MAD-S 1.6 cooled 6 melts of about 101 atoms (starting temperature 4200 to 4500 K) at 120 K/ps, with its pressure corrected to DFT's, to 45% of their starting temperature, and then to 300 K in a few ps. VASP, in r²SCAN+rVV10 without spin, then relaxed each glass's atoms and volume at 0 K. Springs kept the hot anions from pairing. So fast a quench leaves more disorder than a real glass has, and the composition may really crystallise or unmix.", "caution": "Some of these results are doubtful; see the notes after them.", "cell": "Number 5 of 6. One cell's values scatter about the glass's.", "atoms_in_the_cell": {"B": 4, "La": 7, "N": 17, "O": 47, "Si": 28}, "structure": {"method": "A learned potential's quench, last relaxed in r²SCAN+rVV10 by our DFT code.", "cubic_cell_side_angstrom": 11.171, "positions_angstrom": {"B": [[5.4, 8.04, 9.09], [7.9, 5.14, 10.34], [5.7, 3.94, 10.44], [3.34, 4.71, 11.06]], "La": [[9.68, 1.61, 10.72], [4.13, 9.75, 6.81], [0.09, 1.09, 6.17], [2.77, 5.82, 8.02], [7.01, 4.38, 7.75], [8.44, 8.28, 6.3], [6.55, 9.4, 0.66]], "N": [[6.23, 2.79, 9.77], [0.27, 5.51, 10.29], [1.93, 6.84, 3.93], [8.33, 2.29, 1.58], [6.99, 2.24, 6.77], [4.13, 8.14, 8.64], [4.91, 6.44, 4.65], [4.59, 1.89, 5.16], [8.74, 5.19, 9.19], [8.94, 0.06, 6.31], [1.43, 8.01, 9.29], [4.62, 1.24, 7.95], [8.29, 5.02, 0.55], [2.78, 10.43, 9.52], [1.82, 8.11, 6.62], [10.66, 3.41, 0.88], [7.25, 6.18, 5.67]], "O": [[8.72, 9.86, 0.35], [1.21, 4.2, 3.35], [0.31, 0.29, 10.24], [3.27, 0.24, 0.91], [8.56, 7.57, 1.59], [11.12, 5.21, 7.58], [1.81, 4.48, 5.81], [10.9, 5.74, 4.84], [0.62, 10.24, 7.87], [6.52, 8.18, 9.62], [5.09, 5.85, 7.35], [1.74, 1.33, 8.12], [6.19, 11.09, 6.39], [3.99, 7.2, 2.2], [3.73, 3.86, 3.77], [0.7, 9.35, 4.42], [1.95, 2.11, 4.63], [3.18, 3.59, 8.0], [10.56, 9.19, 2.16], [2.56, 0.02, 5.86], [5.27, 0.12, 10.31], [0.19, 5.84, 1.9], [3.77, 8.61, 11.16], [2.5, 9.27, 2.15], [6.81, 6.19, 2.77], [3.41, 8.62, 4.6], [10.65, 3.21, 5.89], [3.23, 1.83, 10.09], [5.73, 2.27, 2.67], [7.33, 0.47, 8.73], [9.02, 4.88, 2.83], [10.47, 8.0, 10.94], [7.67, 0.92, 3.9], [4.54, 4.01, 0.03], [6.26, 4.05, 4.42], [8.3, 9.44, 4.37], [5.94, 8.32, 6.59], [10.33, 8.1, 7.54], [3.49, 0.25, 3.4], [2.21, 4.34, 0.66], [6.64, 0.08, 1.66], [3.28, 5.73, 10.18], [1.67, 7.33, 0.62], [6.46, 5.12, 10.13], [10.18, 0.07, 3.99], [10.43, 3.1, 9.09], [1.03, 0.09, 2.51]], "Si": [[0.67, 5.73, 3.45], [3.66, 0.36, 10.55], [6.44, 5.66, 4.25], [7.6, 0.67, 7.08], [8.63, 10.99, 4.6], [0.0, 10.21, 3.22], [3.17, 1.01, 4.78], [5.92, 1.27, 9.24], [10.39, 4.72, 9.09], [5.7, 6.78, 6.17], [2.26, 3.7, 4.42], [3.19, 2.11, 8.47], [9.13, 3.77, 1.55], [1.29, 11.17, 9.05], [1.78, 8.25, 4.97], [2.94, 8.01, 1.26], [2.96, 8.73, 9.7], [0.66, 8.56, 7.76], [5.13, 3.01, 3.94], [8.19, 5.99, 1.91], [0.61, 7.16, 10.55], [3.65, 7.14, 3.81], [0.58, 4.66, 0.67], [2.56, 10.87, 2.22], [5.52, 1.49, 6.49], [7.15, 1.44, 2.4], [9.62, 8.67, 0.94], [0.12, 4.66, 6.05]]}}, "density": {"method": "The volume that VASP's r²SCAN+rVV10 gave after the learned potential's quench.", "known_error": "It was 4% from the measured density (root mean square) in 45 oxide glasses and dense films.", "g_per_cm3": 3.33}, "thermal_conductivity": {"method": "Calculated by the harmonic theory of Allen and Feldman, in r²SCAN+rVV10 without spin, by our plane-wave PAW DFT code. That relaxed the cell's atoms again at its volume, to 0.003 eV/Å, and found its force constants by perturbation theory, at 500 eV and Γ. They were interpolated to 4×4×4 wavevectors, with the long-ranged forces of the Born charges. A mode's diffusivity sums its couplings to the others by the heat flux, and we gave that sum's delta function a Gaussian's standard deviation of 1.5 meV, which is four spacings of the lower half of the modes. The modes have Bose–Einstein statistics, and the structure is frozen at every temperature. Anharmonicity, the long free paths of sound waves, any electrons' heat and a film's interfaces are left out.", "known_error": "It usually reads low, and it failed its check on films. For about 55 bulk oxide glasses at room temperature, it gave a median 0.8 of the measured value, and 0.65 to 1.1 for eight in ten. About a quarter of those were measured as diffusivities, which we multiplied by our own heat capacities. For 19 oxide and nitride films the median was 0.8 too, but that range was 0.5 to 1.6, and it predicted the changes between one laboratory's films no better than assuming none. In–Zn and In–Ga–Zn oxides read 0.45 to 0.75, and no oxide of Hf or Zr could be checked. Other temperatures are nearly unchecked, and the cold values can be much lower still, as Si₃N₄'s was at 100 K.", "at_300_k_w_per_m_k": 0.727, "along_x_y_and_z_at_300_k_w_per_m_k": [0.711, 0.673, 0.795], "by_temperature_w_per_m_k": {"100 K": 0.337, "150 K": 0.481, "200 K": 0.587, "250 K": 0.666, "300 K": 0.727, "400 K": 0.81, "500 K": 0.862, "600 K": 0.896}}, "dielectric_response": {"method": "Perturbation theory in r²SCAN+rVV10 by our DFT code, on a shifted 2×2×2 mesh, with the ions' part from the harmonic modes at Γ. One soft mode can dominate that part in a cell.", "known_error": "These weren't themselves checked against measurements. In 356 oxide cells both constants were a median 2% above those of a method in VASP, whose static constant erred by about 25% against measured oxides. That one was 1.6 to 1.8 times too high for five of nine films with much La or Zr, and only 0.4 to 0.6 of the four highest measured constants, those of Nb₂O₅, SrTa₂O₆, LaLuO₃ and a bismuth borate.", "electronic_dielectric_constant": 3.0, "static_dielectric_constant": 7.86, "mean_born_charges_e": {"B": 2.07, "La": 3.84, "N": -2.21, "O": -1.86, "Si": 3.2}}, "notes_on_the_results": {"caution": ["In this cell, as last relaxed in r²SCAN+rVV10 by our DFT code, boron has only two neighbours within 2 Å at 1 of 4 sites. The learned potential's fast quench often leaves such atoms, which a real glass needn't have. In r²SCAN+rVV10, cells with them typically have a harmonic mode at 1,800 to 2,100 cm⁻¹, which cells without them lack."]}, "run_times": ["r²SCAN+rVV10 relaxation, perturbation theory with a field and Allen–Feldman sums in our DFT code (103 atoms): 526 s on 16 vCPUs (AMD EPYC)."]}